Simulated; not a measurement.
{"property": "hyperfine couplings of a paramagnetic defect, as ESR and ENDOR would see them", "host": "zinc-blende GaAs", "formula": "GaAs", "defect": "B on a site of Ga next to Cu on a site of Ga", "symbol": "B_Ga–Cu_Ga", "charge": -1, "spin_S": "1/2", "method": "HSE06 in the plane-wave PAW program VASP 6.6.1 (a patched build), in a supercell at a fixed spin. The starting structure and the spin came from an earlier search over sites, shapes and spins, in r²SCAN and HSE06 in our DFT code.", "no_result": "Its calculation didn't finish. So it has no couplings here, which says nothing of the real defect's.", "run_times": ["an HSE06 relaxation and hyperfine couplings in VASP, with no result as it passed its time limit: 60,004 s on 32 vCPUs (AMD EPYC)."]}